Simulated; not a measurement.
{"title": "A matched pair for the selective deposition of Mo: Mo(NMe₂)₄, with SiMe₂(NMe₂)₂ as the inhibitor, on W(110) and on Si₃N₄", "precursor": "Mo(NMe₂)₄ [tetrakis(dimethylamido)molybdenum]", "inhibitor": "SiMe₂(NMe₂)₂ [bis(dimethylamino)dimethylsilane]", "co-reactant": "H₂ [hydrogen]", "series": ["Selective deposition: each precursor, after SiMe₂(NMe₂)₂ [bis(dimethylamino)dimethylsilane], on two surfaces. The first is bare W(110), and the second is amorphous Si₃N₄ with 4.3 NH₂ and 4.3 NH per nm²", "Selective deposition: Mo(NMe₂)₄ [tetrakis(dimethylamido)molybdenum], after each inhibitor, on two surfaces. The first is bare W(110), and the second is amorphous Si₃N₄ with 4.3 NH₂ and 4.3 NH per nm²"], "method": "Plane-wave PAW DFT, on periodic slabs. Learned potentials quenched any glass and proposed the poses and paths, and r²SCAN+rVV10 refined the lowest, so it gives the structures, bond lengths and charges. The other functionals' energies are single points on those structures, with hybrids only where the slab has a gap. A lower pose or path may exist, and only a few sorts of first reaction were searched. On a layer those were up to three sorts at what is left of the surface, and one attack on the inhibitor.", "known_errors": "Such calculations failed our test of whether they predict a measured selectivity. A kinetic rule, which we fixed beforehand, turned their energies into a call of growth on one surface, on the other, or with no selectivity. It was right for 22 of 50 published cases (44%), where always saying “no selectivity” is right for 25. Of the 25 selective cases it got 6 and had 3 backwards, and it called 9 of the other 25 selective. Where all the functionals agreed it was right for 19 of 38. On 24 further cases it got 11, as does that same guess. This tests the slabs, the energies and that rule together, and says nothing of any one energy's accuracy. The simpler comparisons of rates that are given here weren't tested themselves, and neither they nor the methods' agreement should be read as a forecast of whether or where a film grows. Each surface is one small, ideal patch, which is taken to stay as it is. A rate is that of the most reactive site that was found, however scarce, so a face with few such sites can seem as reactive as one with many. Steps, grain boundaries, dirt, later reactions, the precursor's decomposition in the gas and the growth of nuclei are left out, so a ratio of first steps' rates isn't a film's selectivity. This method's transition states missed our check against measurements: r²SCAN+rVV10 put 18 of 19, mostly of small molecules on silicon and metals, lower against the gas than experiments do, and was off by 0.38 eV on average (76% of their mean size, or 3.7 decades in a rate at 250 °C), and rev-vdW-DF2 by 0.30 eV (59%). A second check judged r²SCAN+rVV10's mean errors by pass marks that we fixed beforehand. Its measurements are mostly of small molecules, and its desorptions mostly of weakly bound ones, near 200 K. The 55 free-energy barriers to desorption from metals were 22% off, mostly too high, which passes, but is no better than guessing one value for all (rev-vdW-DF2 was 30% off, mostly too low, and misses). Without Au and Ag r²SCAN+rVV10's error is 32%, which would miss. The 31 on bare oxides and graphite were 18% off, which passes (rev-vdW-DF2 was 29% off, and misses). The 20 prefactors of desorption were 1.5 decades off, mostly too high, which only just passes, but is no better than guessing one value for all. The 16 free-energy barriers to a first reaction on metals were 26% off, mostly too low, which misses (rev-vdW-DF2 was 26% off, mostly too low, and misses). The 14 free-energy barriers to a layer's decomposition on metals were 51% off, mostly too high, which misses, and is no better than guessing one value for all (rev-vdW-DF2 was 50% off, and misses). The worst was four times too high, in a perfect layer that left its fragments no free site, and 3 more layers gave no value. The 10 chances that a precursor reacts at a collision were 4.2 decades off, too high in 8, which misses, and is no better than guessing one value for all (rev-vdW-DF2 was 4.0 decades off, too high in 8, and misses). About half of those references are our estimates from the dose that saturates a face, whereas the calculation is for its best site. The 12 chances that H₂ or CH₄ reacts at a collision with a metal were 1.6 decades off, too high in 12, which passes (rev-vdW-DF2 was 1.0 decades off, too high in 10, and passes). The 43 full layers' densities were 27% off, which misses. On metals the outcome was right for 42 of 43 molecules that react on heating, and 18 of 27 that leave whole, which misses. Another 5 of its slowest cases hadn't ended. No rate was checked for a precursor of Mo, Ru or Hf, on a native oxide, or for any precursor on a layer. The Si₃N₄ slab isn't in its lowest form. The values here count from the slab as it was prepared, unless they say otherwise.", "definitions": "Energies are electronic ones, in eV, with no zero-point term. A binding energy, a top and a reaction energy count from the surface and the molecule apart, and are negative where they lie lower. A reaction's top is its highest saddle, or what stands in for one, and its products may lie higher still. Its barrier is that top above the whole molecule's bound state, as it's given. No barrier was searched between that state and the gas or a path's start, so the desorption barrier is taken as the binding's size. A reaction's values are those of the site where its path was followed, and its product may lie lower at another. A table of the fastest reaction's rates takes each method's own fastest at each temperature. But on a layer each reaction's way in from the gas was followed too, and gives the top where it's the harder step. A layer's loss counts from the intact layer, with any co-reactant apart. It's that of one of the better-held molecules, so a weaker one may go sooner, and the last ones later. A method that has no value for it is given r²SCAN+rVV10's in the fates. Those and the uptakes are a freshly dosed layer's, before any co-reactant. A star marks what is bound to the surface, and ·H a molecule or ligand that has taken up a hydrogen.", "rates": {"about": "Rates are by transition-state theory, from each named method's energies on r²SCAN+rVV10's structures, with a value for each temperature. The spread is the range of the methods' logarithms. rev-vdW-DF2 and optB88-vdW are close kin, so their agreement shows little. Gases are ideal, with their translation, rigid rotation, symmetry number and spin. Calculated vibrations are r²SCAN+rVV10's harmonic ones, of the whole molecule and of the surface's light atoms that it engages. A small imaginary one counts as real, and any under 50 cm⁻¹ is raised to that. Estimated vibrations come from a rule of ours, which turns a gas's rigid motions into soft vibrations and is fitted to calculated ones, so their prefactors are only typical ones. On 919 calculated states, most of them outside that fit, it misses the free energy's thermal part by 12% on average (about 13-fold in a rate at 280 °C), and by far more with bulky ligands, so it's shifted to match a like calculated state where there is one. For a bulky precursor that is bonded or reacting on an insulator's layer, that shift instead comes from fits of ours to how tightly its structure is held, made on about 4,000 calculated states. With each face left out in turn, they miss those states' thermal part by 5% on average (about threefold in a rate at 250 °C). They're less sure in the most crowded states, and at a top that is no saddle. On a conductor's layer the same fits are used, and are less sure, since they were made on insulators. They're corrected there by half of their mean miss on the clean face, for that precursor or else for others. Every site is taken to cover 0.2 nm², to match the calculated one, to ignore its neighbours and to trap each molecule that strikes it while it's empty. Desorption follows from that by detailed balance. “At once” marks a constant over kT/h, about 10¹³ s⁻¹, where this theory fails and no spread is given. A reaction's rate is how fast an unreacted site is converted for good, if that were its only reaction. A product can fall back until its by-product leaves, or until a further step uses it up, which is assumed to take a second. Only the time that a site spends unreacted is counted, so a rate can exceed that step's. A layer's group that leaves as a molecule counts as lost only once it's in the gas. An H atom that splits off an arriving molecule on a metal is assumed not to return. The rate includes the wait for a molecule, so it can't exceed the collisions, and methods that all reach that limit may still differ on the barrier. Tunnelling, other conformers and a weakly bound molecule's free gliding are left out, so the spread isn't the whole error. These are single steps on an ideal face, and not rates of growth.", "celsius": [150, 250, 350], "pressures_Pa": {"precursor": 10, "inhibitor": 100, "co-reactant": 100}}, "surfaces": {"W(110)": {"is": "bare W(110)", "work_function_eV": {"r²SCAN+rVV10": 4.99}}, "Si₃N₄": {"is": "amorphous Si₃N₄ with 4.3 NH₂ and 4.3 NH per nm²", "note": "This is one patch of 1.2 nm² of one glass, whose sites differ from each other and from other patches'. Its top has tetrahedra that share an edge, which may be unusually reactive.", "its_form_here": "These are the values of another form of the surface, 0.02 eV below the prepared one in r²SCAN+rVV10, to which it relaxed once a molecule was taken off.", "slab's_band_edges_from_the_vacuum_eV": {"r²SCAN+rVV10": {"highest_filled": -4.76, "lowest_empty": -0.85}, "HSE06-D3(BJ)": {"highest_filled": -5.39, "lowest_empty": -0.79}}}}, "precursor_on_the_clean_surfaces": {"W(110)": {"cell": "1.13 nm², 64 atoms before the gas, 3×3 k-points and 510 eV", "doubts": ["Some of these results are doubtful; see the notes after them."], "whole_molecule": {"held_by": "4 bonds between its Mo and the face's W and 3 bonds between its N and the face's W", "shortest_distances_Å": {"its Mo to the face's W": 2.62, "its N to the face's W": 2.16}, "its_most_stretched_bond": "Mo–N, by 22%", "bader_charge_of_the_bound_molecule_e": -1.05, "binding_energy_eV": {"r²SCAN+rVV10": -4.86, "rev-vdW-DF2": -4.29, "optB88-vdW": -4.21, "spread": "0.65 eV (13%)"}, "vibrations": "calculated", "desorption": {"log10_prefactor_per_second_at_250_C": 23.0, "log10_rate_constant_per_second": {"r²SCAN+rVV10": [-34.2, -23.3, -15.9], "rev-vdW-DF2": [-27.4, -17.8, -11.2], "optB88-vdW": [-26.4, -16.9, -10.6], "spread": [7.8, 6.4, 5.3]}}}, "fastest_reaction_by_r²SCAN+rVV10_at_250_C": {"equation": "Mo(NMe₂)₄ → C₈H₂₃MoN₄* + H*, by C–H scission", "sort": "scission of one of its C–H bonds", "lengths_at_its_top_Å": {"C–H, parting": 1.44}, "bader_charge_of_the_gas's_atoms_at_its_end_e": -1.88, "barrier_eV": {"r²SCAN+rVV10": 0.47, "rev-vdW-DF2": 0.47, "optB88-vdW": 0.56, "spread": "0.09 eV (19%)"}, "top_eV": {"r²SCAN+rVV10": -4.39, "rev-vdW-DF2": -3.82, "optB88-vdW": -3.64, "spread": "0.75 eV (17%)"}, "reaction_energy_eV": {"r²SCAN+rVV10": -6.15, "rev-vdW-DF2": -5.38, "optB88-vdW": -5.16, "spread": "0.99 eV (16%)"}, "vibrations": "calculated and estimated", "log10_prefactor_per_second_at_250_C": 13.0}, "log10_rate_of_the_fastest_reaction_per_site_per_second": {"r²SCAN+rVV10": [4.2, 4.1, 4.1], "rev-vdW-DF2": [4.2, 4.1, 4.1], "optB88-vdW": [4.2, 4.1, 4.1], "spread": [0.0, 0.0, 0.0]}, "other_reactions": [{"equation": "Mo(NMe₂)₄ → Mo(NMe₂)₃* + NMe₂*", "doubts": ["Some of these results are doubtful; see the notes after them."], "r²SCAN+rVV10": {"top_eV": -4.81, "reaction_energy_eV": -5.64}, "notes_on_the_results": {"doubts": ["One of its bonds parts where no saddle was located, so its saddle is that of another stage."]}}], "notes_on_the_results": {"doubts": ["The bound molecule has a bond far longer than in the gas (Mo–N, by 22%), so it's only loosely called whole.", "The search for poses also met a reacted state (Mo(NMe₂)₄ → MoC₈H₂₂N₄* + H* + H*) at about -6.9 eV in r²SCAN+rVV10, below the bound molecule and every product on the surface that is given. No path to it is given, so the molecule may be held more firmly than these values and rates suggest."]}}, "Si₃N₄": {"cell": "1.16 nm², 105 atoms before the gas, 1×1 k-points and 510 eV", "doubts": ["Some of these results are doubtful; see the notes after them."], "whole_molecule": {"held_by": "no bond or hydrogen bond, going by distances", "shortest_distances_Å": {"its H to the face's H": 2.0}, "bader_charge_of_the_bound_molecule_e": -0.01, "binding_energy_eV": {"r²SCAN+rVV10": -0.83, "rev-vdW-DF2": -0.71, "optB88-vdW": -1.03, "HSE06-D3(BJ)": -0.99, "ωB97M-V": -0.95, "spread": "0.32 eV (39%)"}, "vibrations": "calculated", "desorption": {"log10_prefactor_per_second_at_250_C": 18.6, "log10_rate_constant_per_second": {"r²SCAN+rVV10": [9.9, 11.6, 12.7], "rev-vdW-DF2": [11.4, 12.8, "at once"], "optB88-vdW": [7.5, 9.7, 11.1], "HSE06-D3(BJ)": [8.0, 10.1, 11.4], "ωB97M-V": [8.5, 10.4, 11.7], "spread": [3.9, 3.1, null]}}}, "fastest_reaction_by_r²SCAN+rVV10_at_250_C": {"equation": "N–H* + Mo(NMe₂)₄ → N–Mo(NMe₂)₃* + HNMe₂", "doubts": ["Some of these results are doubtful; see the notes after them."], "sort": "exchange of its NMe₂ with the face's N–H", "lengths_at_its_top_Å": {"N–H, parting": 1.35, "H–N, forming": 1.24, "Mo–N, forming": 2.47}, "barrier_eV": {"r²SCAN+rVV10": 0.71, "rev-vdW-DF2": 0.74, "optB88-vdW": 0.75, "HSE06-D3(BJ)": 0.79, "ωB97M-V": 0.79, "spread": "0.08 eV (11%)"}, "top_eV": {"r²SCAN+rVV10": -0.12, "rev-vdW-DF2": 0.03, "optB88-vdW": -0.28, "HSE06-D3(BJ)": -0.2, "ωB97M-V": -0.16, "spread": "0.31 eV (258%)"}, "reaction_energy_with_the_by_product_in_the_gas_eV": {"r²SCAN+rVV10": -0.39, "rev-vdW-DF2": -0.31, "optB88-vdW": -0.54, "HSE06-D3(BJ)": -0.61, "ωB97M-V": -0.53, "spread": "0.30 eV (77%)"}, "desorption_barrier_of_the_by_product_eV": {"r²SCAN+rVV10": 0.31, "rev-vdW-DF2": -0.13, "optB88-vdW": 0.04, "HSE06-D3(BJ)": 0.13, "ωB97M-V": 0.17, "spread": "0.44 eV (142%)"}, "vibrations": "calculated", "log10_prefactor_per_second_at_250_C": 11.9, "notes_on_the_results": {"doubts": ["The total spin changes on its way, and that crossing wasn't calculated."]}}, "log10_rate_of_the_fastest_reaction_per_site_per_second": {"r²SCAN+rVV10": [-1.3, -1.6, -1.8], "rev-vdW-DF2": [-3.1, -3.0, -3.0], "optB88-vdW": [0.6, -0.1, -0.5], "HSE06-D3(BJ)": [-0.4, -0.9, -1.1], "ωB97M-V": [-0.8, -1.2, -1.4], "spread": [3.7, 2.9, 2.5]}, "other_reactions": [{"equation": "Mo(NMe₂)₄ → MoC₈H₂₄N₄*, with new covalent bonds, with further changes of bonds", "r²SCAN+rVV10": {"top_eV": 0.61, "reaction_energy_eV": -1.34}, "notes_on_the_results": {"doubts": ["Bonds other than its own changed too, and the energies include that."]}}], "notes_on_the_results": {"doubts": ["D3's coefficients for Mo switch near these structures, by a step of about 0.11 eV for each such atom, so HSE06-D3(BJ)'s values are less sure."]}}}, "inhibitor_on_the_clean_surfaces": {"W(110)": {"cell": "1.13 nm², 64 atoms before the gas, 3×3 k-points and 510 eV", "whole_molecule": {"held_by": "2 bonds between its N and the face's W", "shortest_distances_Å": {"its N to the face's W": 2.38}, "its_most_stretched_bond": "Si–N, by 5%", "bader_charge_of_the_bound_molecule_e": -0.11, "binding_energy_eV": {"r²SCAN+rVV10": -1.95, "rev-vdW-DF2": -1.6, "optB88-vdW": -1.61, "spread": "0.35 eV (18%)"}, "vibrations": "calculated", "desorption": {"log10_prefactor_per_second_at_250_C": 20.9, "log10_rate_constant_per_second": {"r²SCAN+rVV10": [-1.4, 2.9, 5.7], "rev-vdW-DF2": [2.7, 6.2, 8.5], "optB88-vdW": [2.5, 6.1, 8.4], "spread": [4.1, 3.3, 2.8]}}}, "fastest_reaction_by_r²SCAN+rVV10_at_250_C": {"equation": "SiMe₂(NMe₂)₂ → C₆H₁₇N₂Si* + H*, by C–H scission", "sort": "scission of one of its C–H bonds", "lengths_at_its_top_Å": {"C–H, parting": 1.41}, "bader_charge_of_the_gas's_atoms_at_its_end_e": -0.96, "barrier_eV": {"r²SCAN+rVV10": 0.21, "rev-vdW-DF2": 0.23, "optB88-vdW": 0.34, "spread": "0.13 eV (62%)"}, "top_eV": {"r²SCAN+rVV10": -1.74, "rev-vdW-DF2": -1.37, "optB88-vdW": -1.27, "spread": "0.47 eV (27%)"}, "vibrations": "calculated and estimated", "log10_prefactor_per_second_at_250_C": 12.4}, "log10_rate_of_the_fastest_reaction_per_site_per_second": {"r²SCAN+rVV10": [5.3, 5.3, 5.2], "rev-vdW-DF2": [5.3, 5.3, 5.2], "optB88-vdW": [5.3, 5.3, 5.2], "spread": [0.0, 0.0, 0.0]}, "other_reactions": [{"equation": "SiMe₂(NMe₂)₂ → SiMe₂(NMe₂)* + NMe₂*", "doubts": ["Some of these results are doubtful; see the notes after them."], "r²SCAN+rVV10": {"top_eV": -1.76}, "notes_on_the_results": {"doubts": ["On its path the molecule comes near its periodic image, so the values include that contact.", "Its reaction energy is that of a lower form of the product, to which no way was calculated."]}}]}, "Si₃N₄": {"cell": "1.16 nm², 105 atoms before the gas, 1×1 k-points and 510 eV", "whole_molecule": {"held_by": "1 hydrogen bond between its N and the face's H", "shortest_distances_Å": {"its N to the face's H": 2.31}, "bader_charge_of_the_bound_molecule_e": 0.0, "binding_energy_eV": {"r²SCAN+rVV10": -0.75, "rev-vdW-DF2": -0.66, "optB88-vdW": -0.92, "HSE06-D3(BJ)": -0.81, "ωB97M-V": -0.87, "spread": "0.26 eV (35%)"}, "vibrations": "calculated", "desorption": {"log10_prefactor_per_second_at_250_C": 18.2, "log10_rate_constant_per_second": {"r²SCAN+rVV10": [10.6, 12.0, 13.0], "rev-vdW-DF2": [11.7, 12.9, "at once"], "optB88-vdW": [8.6, 10.4, 11.7], "HSE06-D3(BJ)": [9.9, 11.5, 12.5], "ωB97M-V": [9.2, 11.0, 12.1], "spread": [3.1, 2.5, null]}}}, "fastest_reaction_by_r²SCAN+rVV10_at_250_C": {"equation": "N–H* + SiMe₂(NMe₂)₂ → N–SiMe₂(NMe₂)* + HNMe₂", "sort": "exchange of its NMe₂ with the face's N–H", "lengths_at_its_top_Å": {"N–H, parting": 1.69, "H–N, forming": 1.07, "Si–N, forming": 2.45}, "barrier_eV": {"r²SCAN+rVV10": 1.43, "rev-vdW-DF2": 1.38, "optB88-vdW": 1.43, "HSE06-D3(BJ)": 1.43, "ωB97M-V": 1.49, "spread": "0.11 eV (8%)"}, "top_eV": {"r²SCAN+rVV10": 0.68, "rev-vdW-DF2": 0.72, "optB88-vdW": 0.5, "HSE06-D3(BJ)": 0.61, "ωB97M-V": 0.62, "spread": "0.22 eV (32%)"}, "reaction_energy_with_the_by_product_in_the_gas_eV": {"r²SCAN+rVV10": -0.47, "rev-vdW-DF2": -0.41, "optB88-vdW": -0.56, "HSE06-D3(BJ)": -0.62, "ωB97M-V": -0.55, "spread": "0.21 eV (45%)"}, "desorption_barrier_of_the_by_product_eV": {"r²SCAN+rVV10": 0.43, "rev-vdW-DF2": 0.41, "optB88-vdW": 0.52, "HSE06-D3(BJ)": 0.48, "ωB97M-V": 0.45, "spread": "0.11 eV (26%)"}, "vibrations": "calculated", "log10_prefactor_per_second_at_250_C": 11.3}, "log10_rate_of_the_fastest_reaction_per_site_per_second": {"r²SCAN+rVV10": [-10.9, -9.2, -8.0], "rev-vdW-DF2": [-11.4, -9.6, -8.3], "optB88-vdW": [-8.8, -7.5, -6.6], "HSE06-D3(BJ)": [-10.1, -8.6, -7.5], "ωB97M-V": [-10.3, -8.7, -7.6], "spread": [2.6, 2.1, 1.7]}}}, "inhibitor_layers": {"W(110)": {"form": "a layer of SiC₄H₁₂N and C₂H₆N from SiMe₂(NMe₂)₂, held by Si–W and N–W bonds (SiMe₂(NMe₂)₂ → SiC₄H₁₂N* + C₂H₆N*)", "molecules_in_the_cell": 2, "molecules_per_nm2": 1.3, "height_Å": 4.6, "bonds_to_the_face_of_its_largest_fragment": {"Si–W": {"for_each_molecule": 2.0, "mean_Å": 2.73}, "N–W": {"for_each_molecule": 1.0, "mean_Å": 2.28}}, "share_of_the_face_hidden_from_above": 0.83, "widest_opening_from_above_Å": 2.0, "widest_opening_with_one_missing_Å": 6.2, "energy_of_adding_the_first_eV": {"r²SCAN+rVV10": -3.34, "rev-vdW-DF2": -3.0, "optB88-vdW": -2.93, "spread": "0.41 eV (12%)"}, "loss_by_heat": {"equation": "C₄H₁₂NSi* → CH₃* + C₃H₉NSi*", "doubts": ["Only the scission of one of each molecule's Si–C bonds was searched. Its other bonds may part far sooner.", "Some of these results are doubtful; see the notes after them."], "top_eV": {"r²SCAN+rVV10": 0.74, "rev-vdW-DF2": 0.73, "optB88-vdW": 0.76, "spread": "0.03 eV (4%)"}, "reaction_energy_eV": {"r²SCAN+rVV10": 0.48, "rev-vdW-DF2": 0.46, "optB88-vdW": 0.49, "spread": "0.03 eV (6%)"}, "vibrations": "calculated and estimated", "log10_rate_of_crossing_its_top_per_molecule_per_second": {"r²SCAN+rVV10": [4.2, 5.9, 7.0], "rev-vdW-DF2": [4.4, 6.0, 7.1], "optB88-vdW": [4.0, 5.7, 6.9], "spread": [0.4, 0.3, 0.2]}, "notes_on_the_results": {"doubts": ["By r²SCAN+rVV10 at 250 °C its product mostly falls back, so its rate of crossing is an upper limit on its decomposing by this path.", "In C₄H₁₂NSi* → CH₃* + C₃H₉NSi* nothing was followed to the gas. Its products lie where the path ended, which may be far above their lowest places. So the molecule may decompose nearly as fast as it crosses that top."]}}}, "Si₃N₄": {"no_layer": "No layer was built, since by r²SCAN+rVV10 the whole molecule leaves within a second even at 100 °C, and no reaction that was found would leave a lasting product within an hour at 1 kPa and up to 400 °C."}}, "precursor_on_a_full_layer": {"W(110)": {"note": "These take the layer as given, though r²SCAN+rVV10 doesn't show it to stay at 150 or 250 or 350 °C.", "cell": "1.48 nm², with 138 atoms in the slab and its layer, 2×2 k-points and a cutoff of 510 eV", "whole_molecule": {"held_by": "no bond or hydrogen bond, going by distances", "shortest_distances_Å": {"its H to an inhibitor's H": 2.16}, "height_of_its_Mo_above_the_undisturbed_layer's_highest_heavy_atom_Å": 3.4, "bader_charge_of_the_bound_molecule_e": 0.13, "binding_energy_eV": {"r²SCAN+rVV10": -0.67, "rev-vdW-DF2": -0.57, "optB88-vdW": -0.84, "spread": "0.27 eV (40%)"}, "vibrations": "estimated", "desorption": {"log10_rate_constant_per_second": {"r²SCAN+rVV10": [12.0, "at once", "at once"], "rev-vdW-DF2": ["at once", "at once", "at once"], "optB88-vdW": [10.0, 11.6, 12.7]}}}, "fastest_reaction_by_r²SCAN+rVV10_at_250_C": {"equation": "Mo(NMe₂)₄ → C₈H₂₃MoN₄* + H*, by C–H scission", "doubts": ["Some of these results are doubtful; see the notes after them."], "sort": "scission of one of its C–H bonds", "lengths_at_its_top_Å": {"C–H, parting": 1.73}, "barrier_eV": {"r²SCAN+rVV10": 1.6, "rev-vdW-DF2": 1.7, "optB88-vdW": 1.8, "spread": "0.20 eV (12%)"}, "top_eV": {"r²SCAN+rVV10": 0.93, "rev-vdW-DF2": 1.13, "optB88-vdW": 0.96, "spread": "0.20 eV (22%)"}, "reaction_energy_eV": {"r²SCAN+rVV10": -0.01, "rev-vdW-DF2": 0.35, "optB88-vdW": 0.22, "spread": "0.36 eV"}, "vibrations": "estimated", "log10_prefactor_per_second_at_250_C": 12.1, "notes_on_the_results": {"doubts": ["By r²SCAN+rVV10 at 250 °C its H could return within a second, so its rate holds only if that H is carried off."]}}, "log10_rate_of_the_fastest_reaction_per_site_per_second": {"r²SCAN+rVV10": [-12.8, -10.9, -9.6], "rev-vdW-DF2": [-15.2, -12.8, -11.2], "optB88-vdW": [-13.1, -11.1, -9.7], "spread": [2.4, 1.9, 1.6]}, "other_reactions": [{"equation": "Mo(NMe₂)₄ → Mo(NMe₂)₃* + NMe₂*", "doubts": ["Some of these results are doubtful; see the notes after them."], "r²SCAN+rVV10": {"top_eV": 1.69, "reaction_energy_eV": 0.65}, "notes_on_the_results": {"doubts": ["Its product has a MoC₆H₁₈N₃ with no bond to the face or the layer. Whether that would stay wasn't calculated.", "The search moved inhibitors by up to 2.4 Å across the face, and the energies include that. No barrier to those moves was calculated, so the layer may block more than this shows."]}}]}}, "precursor_on_a_layer_with_one_molecule_missing": {"W(110)": {"note": "These take the layer as given, though r²SCAN+rVV10 doesn't show it to stay at 150 or 250 or 350 °C.", "cell": "1.48 nm², with 111 atoms in the slab and its layer, 2×2 k-points and a cutoff of 510 eV", "doubts": ["Some of these results are doubtful; see the notes after them."], "not_searched": ["No further reaction was searched, since in the learned potential the precursor reacts freely with the face itself."], "whole_molecule": {"held_by": "bonding of its Mo to the face's W and bonding of its N to the face's W", "shortest_distances_Å": {"its N to the face's W": 2.17, "its Mo to the face's W": 2.7}, "height_of_its_Mo_above_the_undisturbed_layer's_highest_heavy_atom_Å": -1.3, "bader_charge_of_the_bound_molecule_e": -0.97, "binding_energy_eV": {"r²SCAN+rVV10": -3.29, "rev-vdW-DF2": -2.7, "optB88-vdW": -2.7, "spread": "0.59 eV (18%)"}, "vibrations": "estimated", "desorption": {"log10_prefactor_per_second_at_250_C": 24.5, "log10_rate_constant_per_second": {"r²SCAN+rVV10": [-13.5, -6.3, -1.3], "rev-vdW-DF2": [-6.5, -0.6, 3.4], "optB88-vdW": [-6.5, -0.6, 3.4], "spread": [7.0, 5.7, 4.7]}}}, "fastest_reaction_by_r²SCAN+rVV10_at_250_C": {"equation": "Mo(NMe₂)₄ → Mo(NMe₂)₃* + NMe₂*", "doubts": ["Some of these results are doubtful; see the notes after them."], "sort": "scission of its Mo–NMe₂ bond", "lengths_at_its_top_Å": {"Mo–N, parting": 2.82}, "barrier_eV": {"r²SCAN+rVV10": 0.26, "rev-vdW-DF2": 0.29, "optB88-vdW": 0.26, "spread": "0.03 eV (12%)"}, "top_eV": {"r²SCAN+rVV10": -3.03, "rev-vdW-DF2": -2.41}, "reaction_energy_eV": {"r²SCAN+rVV10": -3.69, "rev-vdW-DF2": -3.06, "optB88-vdW": -3.05, "spread": "0.64 eV (17%)"}, "vibrations": "estimated", "log10_prefactor_per_second_at_250_C": 13.7, "notes_on_the_results": {"doubts": ["The search moved inhibitors by up to 1.7 Å across the face, and the energies include that. No barrier to those moves was calculated, so the layer may block more than this shows."]}}, "log10_rate_of_the_fastest_reaction_per_site_per_second": {"r²SCAN+rVV10": [4.2, 4.1, 4.0], "rev-vdW-DF2": [4.2, 4.1, 3.8], "optB88-vdW": [4.2, 4.1, 3.8], "spread": [0.0, 0.0, 0.2]}, "notes_on_the_results": {"doubts": ["The search moved inhibitors by up to 1.5 Å across the face, and the energies include that. No barrier to those moves was calculated, so the layer may block more than this shows."]}}}, "comparison": {"about": "These are calculated steps on ideal slabs, and no forecast of whether or where a film grows, even where the methods agree. A rule that we built on such steps called 22 of 50 published cases of selective deposition rightly (44%), where always saying “no selectivity” gets 25. What follows comes from the same states as the rates above. The precursor's uptake is how often an empty site gains it for at least a second. Where the bound molecule stays that long, every collision is assumed to count, less any that a calculated saddle before that state turns back. Otherwise it's the collisions times the chance of its likeliest reaction that leaves its central atom there. It has a range where a product can fall back or carry that atom off, or where the whole molecule, if it ignored its neighbours, would fill most sites but leaves within a second, as the further step that uses that state up takes a second or no time. Where r²SCAN+rVV10 has a by-product leave within that second, its calculated exit is the further step, and gives no range. By our own criterion the inhibitor stays where a lone molecule takes the layer's form within 100 s at 100 Pa, and then can't return to the gas within a second. A form that loses an H to a metal, or an acidic one to a bare metallic nitride's N or a metal's adsorbed O (whose hop to the metal is assumed), stays instead unless it's over 0.2 eV uphill in free energy, with that H adsorbed or gone as H₂ at 0.1 Pa, and always where we lack the H's energy. The layer is then taken to be complete, unless heat removes one of its molecules, or takes one over the top of a scission on a metal (other than a β hydrogen's), within a second, which may only thin it, and the precursor then has no rate. Nor has it where a form that wouldn't last crosses such a top, or loses one of two fragments other than H, sooner than it returns to the gas. Otherwise, where no form stays the surface is taken to be clean, though a few molecules may still break there, and where only another form does, whose layer wasn't calculated, the precursor has no rate. A layer is full by our own cut-off on what a further molecule gains, and a missing molecule's site is as it was before the inhibitor came. Further bonds, cross-links and reactions of a molecule's leftover ligands are left out, and only a few sorts of loss were searched. A form that has given off a by-product is assumed not to return, though on a hydroxylated oxide it might, by taking a neighbouring OH's proton.", "the_inhibitor's_fate": {"W(110)": {"note": "These leave out a possible way of decomposing, which wasn't searched.", "r²SCAN+rVV10": ["thins or decomposes", "thins or decomposes", "thins or decomposes"], "rev-vdW-DF2": ["thins or decomposes", "thins or decomposes", "thins or decomposes"], "optB88-vdW": ["thins or decomposes", "thins or decomposes", "thins or decomposes"]}, "Si₃N₄": {"r²SCAN+rVV10": ["reacts too slowly to stay", "reacts too slowly to stay", "reacts too slowly to stay"], "rev-vdW-DF2": ["reacts too slowly to stay", "reacts too slowly to stay", "reacts too slowly to stay"], "optB88-vdW": ["reacts too slowly to stay", "reacts too slowly to stay", "reacts too slowly to stay"], "HSE06-D3(BJ)": ["reacts too slowly to stay", "reacts too slowly to stay", "reacts too slowly to stay"], "ωB97M-V": ["reacts too slowly to stay", "reacts too slowly to stay", "reacts too slowly to stay"]}}, "log10_of_the_precursor's_uptake_on_W(110)_over_that_on_Si₃N₄": {"without the inhibitor": {"r²SCAN+rVV10": [5.5, 5.7, 5.9], "rev-vdW-DF2": [7.3, 7.2, 7.1], "optB88-vdW": [3.6, 4.2, 4.6], "spread": [3.7, 3.0, 2.5]}}, "at_250_C": {"the inhibitor": "By r²SCAN+rVV10, on W(110) the inhibitor thins or decomposes, and on Si₃N₄ it reacts too slowly to stay. On W(110) heat breaks up a better-held molecule of the layer in very roughly 10^-6 s (C₄H₁₂NSi* → CH₃* + C₃H₉NSi*, +0.5 eV), though its fragments may rejoin. What that leaves can differ from the calculated gap.", "without the inhibitor": "By r²SCAN+rVV10, on W(110) the precursor binds by 4.9 eV and stays, and is assumed to be taken up at every collision, which is an upper limit, as any barrier on its way in is left out. On W(110) its bound state already has a bond far longer than in the gas, and so is partly reacted. On Si₃N₄ the precursor is taken up by reacting (N–H* + Mo(NMe₂)₄ → N–Mo(NMe₂)₃* + HNMe₂), at about 10^-2 s⁻¹. Its calculated uptake is at least tenfold faster on W(110) by all 3 methods."}}, "run_times": {"about": "Measured hours of all the calculations that this pair draws on, most of which other records share. A card is a GPU.", "programs": ["dft", "dft", "PET-MAD-S 1.6.0", "simple-dftd3 1.7"], "r²SCAN+rVV10": {"core_hours": 1295.76}, "rev-vdW-DF2": {"core_hours": 110.53}, "optB88-vdW": {"core_hours": 131.03}, "HSE06-D3(BJ)": {"core_hours": 1.16, "card_hours": 0.1}, "ωB97M-V": {"core_hours": 5.51, "card_hours": 0.2}, "searches, and other runs": {"core_hours": 361.97, "card_hours": 0.14}}}